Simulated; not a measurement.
{"film": "amorphous In–Ga–Zn oxide (In:Ga:Zn = 4:2:3)", "defect": "an oxygen vacancy", "method": "Plane-wave PAW DFT in VASP 6.6.1, with the potentials In_d, Ga_d_GW, Zn, O and H, at 450 eV, in a periodic amorphous cell of about 72 metal atoms, made self-consistent at the one k-point (¼, ¼, ¼). Each run begins with a rough one in PBEsol, which in a charged cell gives a BRMIX warning, as it starts from neutral atoms. Every run is a single point at a structure that r²SCAN relaxed in our DFT code, in a cell that a learned potential had quenched. A defect's structure is a minimum from a search about one site. It needn't be the lowest there, nor its charge the stable one. The cell has one defect for about 100 O, and a uniform background cancels any charge. Its O are matched to the perfect film's by the least movement, which also names any vacant site, and a distance from the defect is from the nearest of that site and its H. r²SCAN and LAK are meta-GGAs, and HSE06 is a screened hybrid. A quadrupole coupling, as NMR sees it, is C_Q = eQV_zz/h, where V_zz is the largest principal value in size of the electric field gradient at the nucleus, with the atoms at rest and no spin. η is that tensor's asymmetry, from 0 to 1, and near 1 the sign of C_Q means little. Q is 2.85783 for ²H, −25.58 for ¹⁷O, 772 for ¹¹⁵In, 107 for ⁷¹Ga and 122 for ⁶⁷Zn, in mb (Pyykkö, Mol. Phys. 116, 1328, 2018), the last good to 8%. The cores are frozen, so their polarisation is left out. The atoms described are any H, any hydroxyl's O, the nearest metal to any H on metal and, where electrons are trapped, the nearby metal or pair of metals whose spheres gain most s electrons in r²SCAN. Beside an H, those must also match the metals that hold the electrons in our DFT code. If that leaves no O or no metal, the most changed one is added, which is that within 4 Å whose 1s level the defect moves most, up or down. In, Ga and Zn count as bonded to O within 2.65, 2.35 and 2.5 Å, and to H within 2.45, 2.2 and 2.25, and H to O within 1.3.", "film's_making": "The film is modelled by 6 cubic, periodic and stoichiometric cells of 168 atoms, with no surface and no hydrogen of their own. A learned potential cooled each from a melt, at 10 K/ps from 1,900 to 700 K, at no pressure. 2 more of this film's cells were dropped for beginning to crystallise. r²SCAN relaxed the cells to zero pressure, though a cube keeps a shear stress of about 1 GPa, and aged them: it put a vacancy (neutral, and +2) or a proton at each O, or a hydride beside each metal atom, relaxed, undid that and relaxed again, and kept any form that was over 0.04 eV lower with no O–O or metal–metal bond. A wider search can still find lower ones. A sputtered or ALD film isn't made so, and its structure may differ.", "known_errors": "Against PySCF's r²SCAN with all electrons in 11 small molecules, the gradients at In, Ga and Zn were on average 10 to 12% too small with the usual potentials, and 2 to 4% with semicore ones, which free the next s and p shells. With either they were about 4% too small at O, and 3% too large at H. In four cells of amorphous InGaZnO₄, semicore potentials raised In's by 10%, Ga's by 9% and Zn's by 4%. No value here is corrected for that. In five defects' cells with the usual potentials, a cutoff of 600 eV or four k-points moved an element's in r²SCAN by under 1% on average. No larger cell was tried, and no second code has repeated a film.", "lab_check": "Against seven measured couplings of Zn, Ga and O in crystalline oxides and hydroxides, r²SCAN's median miss was 20%, which misses our bar of 15%, LAK's 20% and HSE06's 18%. r²SCAN's were 20 to 26% too small at three Ga, 43% at the one Zn, and up to 17% too large at three O. With semicore potentials, which we tried afterwards, its median miss was 18%. We found none at In or H, or in a film.", "series": "Quadrupole couplings: oxygen vacancies in amorphous In–Ga–Zn oxide (In:Ga:Zn = 4:2:3)", "cell": {"name": "cell 4, site 166", "atoms_with_no_defect": "In32 Ga16 Zn24 O96", "side_Å": 12.96, "film's_density_g/cm³": 6.04}, "charge": "+2", "metals_about_the_vacant_site_in_the_perfect_film": "In2GaZn", "atoms_within_4_Å_of_the_defect_or_described_below,_by_their_numbers_in_this_cell,_xyz_in_Å": "the vacant site: 0.00 0.00 0.00; Zn 55: 1.51 -0.92 -0.36; O 74: 2.16 0.80 -0.20; O 152: 0.44 -1.05 -2.09; O 85: -2.20 0.15 -1.19; Ga 35: -1.31 -1.34 -1.69; In 26: 0.84 2.37 -0.48; In 16: -2.38 1.01 0.73; O 140: -1.27 2.61 -0.23; O 101: 1.26 -2.72 0.19; O 90: 1.14 2.44 1.69; O 96: -1.51 -2.76 -0.55; O 126: 0.09 2.01 -2.52; O 79: -1.60 0.94 2.76; O 78: -0.56 -2.01 2.60; O 95: -3.03 -0.94 1.47; Zn 68: -0.50 -3.29 1.13; Zn 62: 2.91 1.30 1.57; O 123: 3.05 -1.10 1.85; In 29: 0.62 0.30 -3.68; In 9: 0.24 1.83 3.46; Ga 47: -2.10 -0.93 3.21", "about_this_form": ["This form is a minimum in r²SCAN, but not in HSE06. Relaxing it in HSE06 in our DFT code led to another structure, with a move of 1.1 Å and a formation energy about 0.2 eV lower. All values here, HSE06's included, are at r²SCAN's structure."], "nuclei": [{"nucleus": "¹⁷O of atom 152", "is": "the most changed O within 4 Å", "neighbours_(and_how_many_O_each_metal_has)": "Ga at 1.82 Å (4 O), Zn at 2.04 Å (3 O), In at 2.10 Å (5 O)", "from_the_defect_Å": 2.38, "in_the_perfect_film": "Ga at 1.78 Å (4 O), In at 2.05 Å (5 O)", "moved_from_there_Å": 0.79, "in_the_perfect_film_in_r²SCAN": {"C_Q_MHz": 4.88, "η": 0.56}, "C_Q_MHz": {"r²SCAN": 4.47, "LAK": 4.13, "HSE06": 4.68}, "η": {"r²SCAN": 0.15, "LAK": 0.19, "HSE06": 0.16}}, {"nucleus": "⁶⁷Zn of atom 55", "is": "the most changed metal within 4 Å", "neighbours": "O at 1.85, 1.90 and 2.04 Å; nearest metal Ga at 3.15 Å", "from_the_defect_Å": 1.81, "in_the_perfect_film": "O at 1.96, 2.01, 2.09, 2.12 and 2.16 Å; nearest metal Zn at 2.92 Å", "moved_from_there_Å": 1.25, "in_the_perfect_film_in_r²SCAN": {"C_Q_MHz": -24.1, "η": 0.41}, "C_Q_MHz": {"r²SCAN": 48.7, "LAK": 49.5, "HSE06": 49.6}, "η": {"r²SCAN": 0.77, "LAK": 0.74, "HSE06": 0.83}}], "other_atoms_within_4_Å": {"columns": "the atom (and its neighbours), its distance from the defect in Å, C_Q in MHz in the perfect film in r²SCAN, the same here in r²SCAN, LAK and HSE06, and η here in r²SCAN", "rows": ["O 74 (InZn2, was InZn3) 2.32 2.26 4.34 3.98 4.53 0.31", "O 85 (InGaZn) 2.51 4.54 4.36 4.14 4.50 0.68", "Ga 35 (4 O) 2.52 -25.3 19.9 19.9 20.6 0.20", "In 26 (5 O, was 6 O) 2.56 -187 -207 -202 -221 0.76", "In 16 (5 O) 2.68 347 340 333 358 0.21", "O 140 (In3Ga) 2.91 2.64 2.48 2.40 2.58 0.48", "O 101 (In2Zn2) 3.01 -2.54 2.36 2.33 2.35 0.64", "O 90 (In2Zn2) 3.18 -2.88 -4.14 -3.92 -4.40 0.83", "O 96 (In2GaZn) 3.19 -1.62 -1.54 -1.44 -1.59 0.42", "O 126 (In4) 3.23 1.48 1.30 1.26 1.31 0.77", "O 79 (In3Ga, was In3) 3.32 5.25 1.32 1.10 1.46 0.86", "O 78 (Ga2Zn, was InGaZn) 3.33 4.75 4.53 4.17 4.75 0.34", "O 95 (In2GaZn) 3.50 -1.66 3.00 2.84 3.14 0.23", "Zn 68 (5 O, was 4 O) 3.52 35.4 5.1 5.1 5.1 0.80", "Zn 62 (5 O, was 4 O) 3.55 28.6 -18.0 -18.3 -18.6 0.96", "O 123 (InGaZn) 3.74 4.44 5.28 4.75 5.56 0.37", "In 29 (5 O) 3.75 -277 -145 -144 -156 0.62", "In 9 (4 O, was 5 O) 3.92 -211 -359 -356 -381 0.31", "Ga 47 (5 O) 3.95 9.6 17.1 17.4 17.9 0.83"]}, "run_times": ["r²SCAN ground state, with core levels and field gradients, in VASP, 2 runs (167 to 168 atoms): 431 to 927 s each on 16 vCPUs (AMD EPYC).", "LAK ground state, with core levels and field gradients, in VASP (167 atoms): 516 s on 16 vCPUs (Intel Xeon).", "HSE06 ground state, with core levels and field gradients, in VASP (167 atoms): 4,282 s on 16 vCPUs (AMD EPYC)."]}